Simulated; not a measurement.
{"formula": "C10H14CoN8O2", "space_group": "P-1", "property": "relaxed structure and formation energy", "method": {"name": "r²SCAN+rVV10", "program": "dft", "known_error": "On molecular and organic crystals with hydrogen in our tests, none with a Hubbard U, it put 14 formation energies 0.1 eV per atom below their measured enthalpies, and made volumes 5% too small, on average. Its competing phases and elements may have used one too. Put on one zero, their energies agreed within 0.13 meV per atom in nine of ten, but about one magnetic run in fifty ended in another state."}, "notes": ["The hull is built from a list of measured and predicted phases of these elements, in the same method. Most of those were relaxed by a learned potential and then loosely by DFT, which in a few left the potential's cell as it was.", "In our tests the cohesive energies of 22 transition metals missed by 0.4 eV per atom on average, and a compound carries its elements' errors in proportion.", "The formation energy leaves out zero-point energy, which matters with so much hydrogen.", "An organic compound can lie far above the hull and still keep, since its bonds change only over high barriers.", "The groups are judged by their atoms' distances, and leave out bonds to metals.", "A label such as C1 counts that element's sites, in the structure's order.", "The formation energy is relative to ferromagnetic fcc Co (lower in r²SCAN+rVV10 than its usual form), graphite, O₂ molecules, N₂ molecules and H₂ molecules.", "Its gap is called direct or indirect in the zone of the magnetic cell, which is twice as large as the crystal's primitive cell and folds its bands.", "Without a U, the gap in r²SCAN+rVV10 of a compound with moments on an open d shell can be several times too narrow.", "r²SCAN+rVV10 can choose the wrong magnetic order, or give one to a crystal that really has none."], "structure": {"cell": {"a": 6.21, "b": 7.332, "c": 8.101, "alpha": 101.73, "beta": 105.94, "gamma": 100.51}, "sites": [["Co", "1a", 0, 0, 0], ["C", "2i", 0.1539, 0.8078, 0.5353], ["C", "2i", 0.2146, 0.6447, 0.9046], ["C", "2i", 0.2352, 0.3341, 0.8788], ["C", "2i", 0.4434, 0.1223, 0.288], ["C", "2i", 0.4333, 0.6867, 0.4036], ["O", "2i", 0.2357, 0.1231, 0.2607], ["N", "2i", 0.1723, 0.7903, 0.956], ["N", "2i", 0.2091, 0.1818, 0.9052], ["N", "2i", 0.273, 0.4942, 0.8361], ["N", "2i", 0.39, 0.7943, 0.5573], ["H", "2i", 0.0395, 0.6643, 0.5037], ["H", "2i", 0.096, 0.8719, 0.4259], ["H", "2i", 0.1454, 0.896, 0.6574], ["H", "2i", 0.3831, 0.3061, 0.5636], ["H", "2i", 0.335, 0.5361, 0.3651], ["H", "2i", 0.378, 0.7472, 0.291], ["H", "2i", 0.5019, 0.0489, 0.1829]], "relaxed_in": "r²SCAN+rVV10", "before_relaxation": {"source": "a measured one from the Crystallography Open Database", "space_group": "P-1", "cell": {"a": 6.431, "b": 7.388, "c": 8.621, "alpha": 105.69, "beta": 107.94, "gamma": 96.19}, "sites": [["Co", "1a", 0, 0, 0], ["C", "2i", 0.1768, 0.796, 0.5341], ["C", "2i", 0.2178, 0.6346, 0.9034], ["C", "2i", 0.221, 0.3244, 0.8867], ["C", "2i", 0.4359, 0.1312, 0.2855], ["C", "2i", 0.4642, 0.6982, 0.4115], ["O", "2i", 0.2337, 0.1252, 0.2536], ["N", "2i", 0.1816, 0.7843, 0.9488], ["N", "2i", 0.1847, 0.1843, 0.9154], ["N", "2i", 0.2693, 0.4729, 0.8403], ["N", "2i", 0.4092, 0.7904, 0.5611], ["H", "2i", 0.0895, 0.6671, 0.4883], ["H", "2i", 0.1247, 0.8643, 0.4544], ["H", "2i", 0.1619, 0.8601, 0.6418], ["H", "2i", 0.3777, 0.2958, 0.5544], ["H", "2i", 0.3863, 0.5663, 0.3621], ["H", "2i", 0.4204, 0.7633, 0.328], ["H", "2i", 0.4817, 0.0763, 0.1944]]}}, "values": {"formation_energy_eV_per_atom": -0.128, "energy_above_hull_meV_per_atom": 226, "cohesive_energy_eV_per_atom": 4.67, "band_gap_eV": 1.63, "gap_is_direct": false, "least_direct_gap_eV": 1.66, "density_g_per_cm3": 1.67, "volume_Å3_per_atom": 9.6, "magnetic_order": "antiferromagnetic", "kind_of_order_is_decided_in_this_method": true, "net_moment_μB_per_formula_unit": 0.0, "covalent_groups_of_non_metals_per_formula_unit": {"C3H7NO": 2, "C2N3": 2}, "dimensions_of_bonding": 1, "is_polar": false, "nearest_neighbours_Å": {"C–H": 1.09, "C–N": 1.17, "C–O": 1.25, "Co–N": 2.05}, "neighbours": {"Co": "4 N (2 at 2.05 and 2 at 2.09 Å) and 2 O at 2.11 Å [CoN₄O₂ octahedron]", "C1 and C5": "3 H at 1.09 Å and 1 N at 1.45 Å", "C2 and C3": "2 N at 1.17 to 1.29 Å (173 to 174° apart)", "C4": "1 H at 1.10 Å, 1 O at 1.25 Å and 1 N at 1.33 Å (O–C–N 124°)", "O": "1 C at 1.25 Å and 1 Co at 2.11 Å (C–O–Co 119°)", "N1 and N2": "1 C at 1.17 Å and 1 Co at 2.05 to 2.09 Å (C–N–Co 141 to 163°)", "N3": "2 C at 1.29 Å (124° apart)", "N4": "3 C (1 at 1.33 and 2 at 1.45 Å)", "H1, H2, H3, H4, H5, H6 and H7": "1 C at 1.09 to 1.10 Å"}, "lowest_mixture_of_other_formulas": [{"formula": "C3H6N6", "space_group": "P2_1/c", "share_of_atoms": 0.357, "formation_energy_eV_per_atom": -0.23}, {"formula": "NH4CH2O2N", "space_group": "Ibam", "share_of_atoms": 0.314, "formation_energy_eV_per_atom": -0.731, "structure_is_from": "the Materials Project"}, {"formula": "C", "share_of_atoms": 0.186}, {"formula": "NH3", "space_group": "P2_13", "share_of_atoms": 0.114, "formation_energy_eV_per_atom": -0.365, "structure_is_from": "the Materials Project"}, {"formula": "Co", "share_of_atoms": 0.029}], "energy_above_that_mixture_meV_per_atom": 226}, "measured": ["Measured at 150 K: a = 6.431 Å, b = 7.388 Å, c = 8.621 Å, α = 105.69°, β = 107.94° and γ = 96.19° (Meng, Acta Crystallographica E, 2012; COD 2236612). The relaxed volume is 8.4% smaller. In the measured cell, the relaxed fractional coordinates put every atom but H within 0.21 Å of its measured place, and every H within 0.39 Å. A measured place of H is often rough, above all where it was found with X-rays, which hardly see H and put it too near the atom that it is bonded to.", "Measured: volume 10.46 Å³/atom (293 K, diffraction)."], "notes_on_the_results": {"notes": ["DFT reaches this structure both by itself and after a learned potential has taken the relaxation's first steps. No distortion of lower symmetry was looked for, except any that an order of spins or orbitals brings, so the crystal may be unstable against one.", "Its volume ends 8% smaller and its cell's c ends 6% shorter than in the measured structure from which it began. The calculation leaves out thermal and zero-point expansion.", "The strongest bonds, judged by their lengths, form chains, and the shortest contact between those is H–H at 2.35 Å. Between atoms other than H it is C–N at 3.13 Å.", "No other structure of this formula was found to lie lower."]}, "run_times": {"relaxation_and_ground_state": ["The learned potential PET-OMat, first guess at the structure, which DFT may not use (35 atoms): 20 s on 4 vCPUs (AMD EPYC).", "r²SCAN+rVV10 single point, 22 runs: from 6 s (35 atoms, 36 k-points, light settings) to 70 s (70 atoms, 72 k-points, spin-polarised, light settings) on 16 vCPUs (AMD EPYC), summing to 9.4 min.", "r²SCAN+rVV10 relaxation, 9 runs (spin-polarised): from 16 s (35 atoms, 24 k-points, 2 steps) to 88 s (70 atoms, 18 k-points, 17 steps) on 16 vCPUs (AMD EPYC), summing to 7.0 min.", "r²SCAN+rVV10 single point with band energies, 2 runs (70 atoms, 60 k-points, spin-polarised): 2.0 min (bands at 31 k-points) and 2.0 min (bands at 98 k-points) on 16 vCPUs (AMD EPYC).", "Together these used 5.5 vCPU-hours."]}}